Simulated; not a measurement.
{"formula": "SrPdTe", "space_group": "I4_1md", "property": "effective masses", "method": {"name": "r²SCAN+rVV10 without spin–orbit coupling or phonons, as the bare bands' conductivity masses, averaged over each edge's carriers at 300 K", "program": "The DFT code and BoltzTraP2 26.3.1"}, "notes": ["A carrier's mass is the harmonic mean over directions.", "The distance to the next band is the least at one k-point, among the states within 0.1 eV of the edge.", "Spin–orbit coupling on its heavy atoms can change the masses markedly.", "Values are capped at 50 mₑ. A heavier mass is only rough, and the interpolation's noise can make it far too light.", "Coordinates of k are in the reciprocal axes of the conventional cell.", "The remaining notes are on the crystal's structure and ground state.", "Without spin–orbit coupling, a narrow gap in r²SCAN+rVV10 of a compound of Sb, Te, Hg or Tl can be too wide as well as too narrow."], "caution": "Some of these results are doubtful; see the notes after them.", "values": {"electron_mass_mₑ": 0.97, "electron_masses_by_direction_mₑ": {"in the ab plane": 0.65, "along c": "over 50"}, "electron_density_of_states_mass_mₑ": 3.5, "effective_density_of_conduction_states_at_300_K_per_cm3": 1.6e+20, "conduction_bottom_at": "near k = (0.49, 0.49, 0.03)", "distance_to_the_next_conduction_band_eV": 0.0, "hole_mass_mₑ": 0.44, "hole_masses_by_direction_mₑ": {"in the ab plane": 0.38, "along c": 0.64}, "hole_density_of_states_mass_mₑ": 1.3, "effective_density_of_valence_states_at_300_K_per_cm3": 3.5e+19, "valence_top_at": "near k = (0.37, 0, 1)", "distance_to_the_next_valence_band_eV": 1.09}, "structure": {"cell": {"a": 4.452, "c": 16.213}, "sites": [["Sr", "4a", 0, 0, 0], ["Pd", "4a", 0, 0, 0.4223], ["Te", "4a", 0, 0, 0.5851]], "relaxed_in": "r²SCAN+rVV10", "starting_structure": "a calculated one from the Alexandria database"}, "ground_state": {"method": "r²SCAN+rVV10", "program": "dft", "energy_above_hull_meV_per_atom": 104, "magnetic_order": "none"}, "notes_on_the_results": {"notes": ["Electrons, whose edge lies at a point near k = (0.49, 0.49, 0.03): 0.65 mₑ in the ab plane and 55 along c, with a harmonic mean of 0.97. Their density-of-states mass, with all bands and valleys, is 3.48 mₑ. At the edge's own wavevector, the next band lies 0.01 eV higher. Among the states within 0.1 eV of the edge, that vertical distance falls to zero.", "The gap of these bands, 0.21 eV, is well under HSE06's with spin–orbit coupling, 0.55, so their edges may be other states than the real ones, or have other shapes.", "The remaining notes are on the crystal's structure and ground state.", "Another structure of this formula, one from Alexandria in space group P6_3/mmc, lies 36 meV per atom below the crystal."], "on_the_method": {"known_error": "These bands' gap is far from HSE06's, which our tests don't cover, and a light band's mass can then be off by a factor of two or more."}}, "run_times": {"this_property": ["r²SCAN+rVV10 single point with band energies, 2 runs (6 atoms, 147 k-points): 7 s (bands at 2 k-points) and 24 s (bands at 48 k-points) on 4 vCPUs.", "r²SCAN+rVV10 single point with band energies, 5 runs (6 atoms, 147 k-points): from 11 s (bands at 251 k-points) to 16 s (bands at 240 k-points) on 16 vCPUs (AMD EPYC), summing to 65 s.", "BoltzTraP2, band interpolation and Boltzmann transport (6 atoms, 4 bands, 726 irreducible k-points): 31 s on 4 vCPUs (Intel Xeon).", "Together these used 21 vCPU-minutes."]}}